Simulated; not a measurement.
{"formula": "Cs2Ag2TiS4", "space_group": "P4_2/mcm", "property": "electronic permittivity and Born charges", "method": {"name": "HSE06 perturbation theory, with the ions held, on the structure from r²SCAN+rVV10", "program": "dft", "known_error": "In our tests of HSE06 on 19 crystals without moments, the electronic permittivity was typically 2% from the measured one, and at worst 35% too low."}, "notes": ["The indices and the reflectance, at normal incidence, hold well below the gap and above the vibrations, and the polarisability is by Clausius and Mossotti's relation. A single permittivity is a mean over directions, and the single index and the reflectance follow from the mean electronic permittivity. The principal indices are listed lowest first, and the birefringence is their spread.", "Tensors have x along a and y in the plane of a and b, and a Born tensor is that of the atom at its site's listed position, with a row for each direction of the field.", "The structure's stability wasn't tested in HSE06.", "The remaining notes are on the crystal's structure and ground state.", "r²SCAN+rVV10 puts Cu's and Ag's filled d levels too high, so such a compound's gap is typically 0.6 to 1.1 eV too narrow, and can close."], "values": {"electronic_permittivity": 4.45, "refractive_index": 2.11, "principal_refractive_indices": [2.004, 2.16, 2.16], "birefringence": 0.156, "reflectance_below_the_gap": 0.127, "electronic_polarisability_Å3_per_formula_unit": 31.3, "electronic_permittivity_tensor": [[4.67, 0, 0], [0, 4.67, 0], [0, 0, 4.02]], "born_charges_e": [{"site": "Cs", "mean": 1.47, "tensor": [[1.32, 0.01, 0], [0.01, 1.32, 0], [0, 0, 1.76]]}, {"site": "Ag", "mean": 0.54, "tensor": [[0.58, 0, 0], [0, 0.65, 0], [0, 0, 0.39]]}, {"site": "Ti", "mean": 2.41, "tensor": [[2.7, 0, 0], [0, 2.7, 0], [0, 0, 1.82]]}, {"site": "S", "mean": -1.6, "tensor": [[-1.64, -0.29, -0.73], [-0.29, -1.64, -0.73], [-0.5, -0.5, -1.53]]}]}, "structure": {"cell": {"a": 6.005, "c": 13.597}, "sites": [["Cs", "4i", 0.2714, 0.2714, 0], ["Ag", "4e", 0, 0.5, 0.25], ["Ti", "2b", 0, 0, 0.25], ["S", "8o", 0.2158, 0.2158, 0.3513]], "relaxed_in": "r²SCAN+rVV10", "starting_structure": "a measured one from the Crystallography Open Database"}, "ground_state": {"method": "r²SCAN+rVV10", "program": "dft", "energy_above_hull_meV_per_atom": 0, "magnetic_order": "none"}, "run_times": {"this_property": ["HSE06 single point (18 atoms, 18 k-points): 15 s on 16 vCPUs (AMD EPYC).", "HSE06 DFPT permittivity and Born charges with their ground state (18 atoms, 18 k-points, further k-points of its own for the field's response): 2.6 min on 32 vCPUs (Intel Xeon).", "Together these used 86 vCPU-minutes."]}}